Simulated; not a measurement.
{"formula": "ZnVF6", "space_group": "P-1", "property": "electronic permittivity and Born charges", "method": {"name": "HSE06 perturbation theory, with the ions held, on the structure from r²SCAN+U (U = 1 eV on V), in its magnetic order", "program": "dft", "known_error": "In our tests of HSE06 on 15 magnetic insulators, beside four in which it gave no value or didn't finish, the electronic permittivity was typically 6% from the measured one, and no crystal's mean error was much over 10%, except in two compounds of Eu, whose values were 20 and 51% too high."}, "notes": ["The indices and the reflectance, at normal incidence, hold well below the gap and above the vibrations, and the polarisability is by Clausius and Mossotti's relation. A single permittivity is a mean over directions, and the single index and the reflectance follow from the mean electronic permittivity. The principal indices are listed lowest first, and the birefringence is their spread.", "Tensors have x along a and y in the plane of a and b, and a Born tensor is that of the atom at its site's listed position, with a row for each direction of the field. An element's sites are numbered in the structure's order.", "The structure's stability wasn't tested in HSE06.", "The remaining notes are on the crystal's structure and ground state.", "In our tests on five chlorides and bromides, the gap in r²SCAN with a U was up to 1.5 eV too narrow. We have tested no fluoride, whose gap may be several eV too narrow.", "r²SCAN+U can choose the wrong magnetic order, or give one to a crystal that really has none.", "A U can give moments to a compound with one d electron that really has none, as it does the metal SrVO₃, and VO₂, whose ions really pair.", "With a U, an order of the d orbitals can distort a crystal far more than it really does."], "caution": "Some of these results are doubtful; see the notes after them.", "structure": {"cell": {"a": 5.01, "b": 5.016, "c": 5.332, "alpha": 62.79, "beta": 62.13, "gamma": 60.52}, "sites": [["Zn", "1a", 0, 0, 0], ["V", "1h", 0.5, 0.5, 0.5], ["F", "2i", 0.1365, 0.7385, 0.7426], ["F", "2i", 0.268, 0.6219, 0.2577], ["F", "2i", 0.3834, 0.1448, 0.7347]], "relaxed_in": "r²SCAN+U (U = 1 eV on V)", "starting_structure": "a calculated one from the Materials Project"}, "values": {"electronic_permittivity": 2.52, "refractive_index": 1.59, "principal_refractive_indices": [1.575, 1.583, 1.6], "birefringence": 0.025, "reflectance_below_the_gap": 0.051, "electronic_polarisability_Å3_per_formula_unit": 7.89, "electronic_permittivity_tensor": [[2.51, 0.01, 0.01], [0.01, 2.49, -0.02], [0.01, -0.02, 2.55]], "born_charges_e": [{"site": "Zn", "mean": 2.68, "tensor": [[2.61, -0.39, 0], [0.4, 2.6, -0.01], [0.02, -0.01, 2.84]]}, {"site": "V", "mean": 4.58, "tensor": [[4.63, 0.42, 0.07], [-0.32, 4.49, -0.13], [0.04, -0.15, 4.63]]}, {"site": "F1", "mean": -1.19, "tensor": [[-0.69, 0.23, 0.16], [0.21, -1.63, -0.8], [0.16, -0.78, -1.26]]}, {"site": "F2", "mean": -1.22, "tensor": [[-1.65, 0.31, -0.83], [0.31, -0.77, 0.3], [-0.82, 0.28, -1.25]]}, {"site": "F3", "mean": -1.22, "tensor": [[-1.28, -0.56, 0.64], [-0.56, -1.15, 0.57], [0.63, 0.58, -1.23]]}]}, "ground_state": {"method": "r²SCAN+U", "program": "dft", "energy_above_hull_meV_per_atom": 0, "magnetic_order": "ferromagnetic", "kind_of_order_is_decided_in_this_method": false}, "notes_on_the_results": {"notes": ["Where the gap without exact exchange is narrow or closed, as it is here, HSE06's electronic permittivity can be far off.", "The remaining notes are on the crystal's structure and ground state.", "The crystal's relaxation began in space group R-3 with 8 atoms in the primitive cell, and didn't keep that symmetry.", "The magnetic order is undecided, since the lowest states are too close to rank with confidence.", "The gap depends on the order: in r²SCAN+U and on the same k-points, another state, with opposed spins and no net moment, has a gap that is 0.06 eV wider."]}, "run_times": {"this_property": ["HSE06 single point (8 atoms, 100 k-points, spin-polarised): 3.7 min on 16 vCPUs (Intel Xeon).", "HSE06 DFPT permittivity and Born charges with their ground state (8 atoms, 100 k-points, further k-points of its own for the field's response, spin-polarised): 4.7 min on 16 vCPUs (Intel Xeon).", "Together these used 2.2 vCPU-hours."]}}